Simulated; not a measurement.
{"formula": "Ba2CaRhO6", "space_group": "Fm-3m", "property": "magnetic ordering temperature, exchange couplings and magnons", "method": {"name": "r²SCAN linear response, with a classical Monte Carlo", "program": "The DFT code and UppASD 6.0.2", "known_error": "On insulators it came within a fifth of the measured ordering temperature for 10 of 16 in our first test, but within a quarter for only 3 of 11 in a second, where it gave 0.5 to 5 times the measured one."}, "notes": ["These values belong to the calculated collinear order, which may well not be the real one, and another order would have others.", "The spins are turned slightly, with all the electrons free to relax, and the energy is mapped on E = −Σ J e·e over pairs of unit vectors, so a positive J favours parallel spins.", "The response is on a k-mesh of 108 points, with 212 empty bands and a smearing of 0.05 eV.", "The model leaves out anisotropy, which can hold a collinear order against a small gain.", "The Curie–Weiss temperature is much rougher than an ordering temperature, and can have the wrong sign where couplings compete.", "A coupling's neighbours are the number of such pairs that an atom of its first site has, on average.", "With the same couplings, quantum spins S would have mean-field and Curie–Weiss temperatures (S + 1)/S times as large as these classical ones.", "The remaining notes are on the crystal's structure and ground state.", "r²SCAN can choose the wrong magnetic order, or give one to a crystal that really has none."], "caution": "Some of these results are doubtful; see the notes after them.", "structure": {"cell": {"a": 8.346}, "sites": [["Ba", "8c", 0.25, 0.25, 0.25], ["Ca", "4a", 0, 0, 0], ["Rh", "4b", 0.5, 0.5, 0.5], ["O", "24e", 0.2699, 0, 0]], "relaxed_in": "r²SCAN", "starting_structure": "a calculated one from the Alexandria database"}, "values": {"neel_temperature_K": null, "mean_field_temperature_K": null, "curie_weiss_temperature_K": -219, "model_keeps_the_order": false, "magnon_bandwidth_meV": null, "mean_spins_with_what_they_induce_μB": {"Rh": 2.86}, "chief_couplings": [{"pair": "Rh–Rh", "distance_Å": 5.9, "neighbours": 4, "spins": "parallel", "J_meV": -5.95}, {"pair": "Rh–Rh", "distance_Å": 5.9, "neighbours": 8, "spins": "opposed", "J_meV": -4.38}, {"pair": "Rh–Rh", "distance_Å": 8.35, "neighbours": 6, "spins": "parallel", "J_meV": 0.36}, {"pair": "Rh–Rh", "distance_Å": 10.22, "neighbours": 24, "spins": "67% opposed", "J_meV": 0.01}]}, "ground_state": {"method": "r²SCAN", "program": "dft", "energy_above_hull_meV_per_atom": 0, "magnetic_order": "antiferromagnetic"}, "notes_on_the_results": {"notes": ["In this calculation it is an insulator, with a gap of 0.40 eV. That is judged on a k-mesh, between whose points so narrow a gap may close. The moment on O (0.18 μB) counts as induced, and not as a spin.", "All of one atom's couplings add up to: Rh +13.4 meV. In such a sum each counts as positive where it favours this order. The model fades them out between 7 and 14 Å, and each sum is of the faded ones, though the chief couplings are given whole. Pairs that the crystal's symmetry relates have different couplings in this order, which no Heisenberg model on a rigid lattice would give. The couplings are therefore averaged, and then add up to: Rh +21.6 meV. In the model, parallel spins lie 39 meV per spin above this order, with the structure held.", "In the model this order is stable against every small turn, so no spiral, canting or other order lies lower. That is for the averaged couplings. With those that were calculated, a small turn lowers this order's energy markedly, so a canted state or another order may lie lower.", "In a classical Monte Carlo (UppASD) it orders at 35 K, against 83 K in mean field. Couplings that oppose this order cancel 48% of those that favour it. The Monte Carlo's figure is sensitive to errors in that share.", "Magnons, by UppASD's linear spin-wave theory without anisotropy: their band is 28 meV wide, and long waves travel at 18 km/s in the fastest direction and 4.4 in the slowest.", "Since the couplings that were calculated leave this order far from stable, neither its ordering temperatures nor its magnons count as values.", "In our tests this response put near neighbours' couplings up to about 4 meV too far in favour of the order that it started from. With couplings as weak as these, that can decide whether the order is stable, and raise its temperature and its magnons' energies and speeds.", "The remaining notes are on the crystal's structure and ground state.", "Without a U, the gap in r²SCAN of a compound with moments on an open d shell can be several times too narrow.", "The ground state leaves out spin–orbit coupling, which is strong on Rh, and can change or remove the moments, and with them the order and any gap."]}, "run_times": {"this_property": ["r²SCAN single point (20 atoms, 64 k-points, spin-polarised, light settings): 12 s on 4 vCPUs (AMD EPYC).", "r²SCAN single point with exchange couplings (20 atoms, 108 k-points, spin-polarised): 2.8 min on 16 vCPUs (AMD EPYC).", "UppASD, classical Heisenberg Monte Carlo temperature scan with the model's ground state and spin waves (2 spins and 78 couplings per cell, supercells of some thousands of spins): 15 s on 16 vCPUs (Intel Xeon).", "Together these used 50 vCPU-minutes."]}}